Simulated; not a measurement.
{"formula": "Bi3Mn2Sb3O14", "space_group": "R-3m", "property": "lattice thermal conductivity", "of": {"temperature_K": 300}, "method": {"name": "harmonic phonons by finite displacements in r²SCAN+U", "program": "Our DFT code for the forces and phonopy 4.13 for the interpolation, with our own scripts for the force constants and sums", "known_error": "In our tests of r²SCAN, 11 of 136 crystals with a measured structure had an imaginary mode, and in 7 crystals whose lowest mode was at 20i to 73i cm⁻¹, VASP's lay within 9 cm⁻¹ of it."}, "notes": ["Wavevectors q are in the reciprocal axes of the conventional cell.", "The vibrations are calculated without spin–orbit coupling, which can shift them with such heavy atoms.", "The remaining notes are on the crystal's structure and ground state.", "In our tests on oxides of divalent Mn or Ni, the gap in r²SCAN with a U was mostly too narrow, by up to 1.8 eV.", "With spin–orbit coupling a gap in r²SCAN+U is usually too narrow, so it needn't be nearer the real one than the gap without.", "r²SCAN+U can choose the wrong magnetic order, or give one to a crystal that really has none."], "caution": "Some of these results are doubtful; see the notes after them.", "structure": {"cell": {"a": 7.469, "c": 17.813}, "sites": [["Bi", "9d", 0.5, 0, 0.5], ["Mn", "3a", 0, 0, 0], ["Mn", "3b", 0, 0, 0.5], ["Sb", "9e", 0.5, 0, 0], ["O", "6c", 0, 0, 0.1132], ["O", "18h", 0.1329, 0.8671, 0.6841], ["O", "18h", 0.148, 0.852, 0.4422]], "relaxed_in": "r²SCAN+U (U = 1.7 eV on Mn)", "starting_structure": "a calculated one from the Materials Project"}, "values": {"conductivity_W_per_m_K": null}, "ground_state": {"method": "r²SCAN+U", "program": "our DFT code", "energy_above_hull_meV_per_atom": 0, "magnetic_order": "ferrimagnetic"}, "notes_on_the_results": {"notes": ["No conductivity was calculated, since the Boltzmann equation needs every phonon to be real.", "There are imaginary modes at 4 of the 4 wavevectors that were calculated. The lowest calculated mode is 64i cm⁻¹ at q = (1/2, 0, 1/2). It has 52% of its kinetic energy on Mn and 43% on Bi. Mn moves furthest. So the crystal would distort at 0 K, unless zero-point motion prevents it. Heat can make such a structure stable, which harmonic phonons can't show."]}, "run_times": {"this_property": ["Our DFT code, r²SCAN+U single point, 71 runs (spin-polarised): from 17 s (22 atoms, 128 k-points) to 3.8 min (44 atoms, 64 k-points) on 16 vCPUs (AMD EPYC), summing to 2.3 h.", "Our DFT code, PBEsol+U single point, 2 runs (22 atoms, spin-polarised): 8 s (3×3×3 k-mesh) and 16 s (5×5×5 k-mesh) on 4 vCPUs (AMD EPYC).", "Our DFT code, PBEsol+U relaxation (22 atoms, 3×3×3 k-mesh, spin-polarised, 5 steps): 14 s on 4 vCPUs (AMD EPYC).", "Our DFT code, PBEsol+U single point with band energies (22 atoms, 5×5×5 k-mesh, bands at 34 k-points, spin-polarised): 19 s on 16 vCPUs (AMD EPYC).", "Our DFT code, PBEsol+U single point with band energies (22 atoms, 5×5×5 k-mesh, bands at 6 k-points, spin-polarised): 22 s on 4 vCPUs (AMD EPYC).", "Our DFT code, PBEsol+U DFPT permittivity and Born charges with their ground state (22 atoms, 4×4×4 k-mesh, further k-points of its own for the field's response, spin-polarised): 57 s on 16 vCPUs (AMD EPYC).", "phonopy, phonon spectrum and thermal properties from given force constants (22 atoms): 9 s on 4 vCPUs (Intel Xeon).", "phonopy, phonon density of states from given force constants (22 atoms): 3 s on 4 vCPUs (Intel Xeon).", "Together these used 37 vCPU-hours."]}}